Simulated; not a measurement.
{"formula": "Sr2Si", "space_group": "Pnma", "property": "point defect", "of": {"defect": "interstitial H"}, "method": {"name": "r²SCAN supercell at one k-point, searched from several starting structures in PBEsol, corrected for its size, and set against HSE06's band edges", "program": "VASP 6.6.1, with our DFT code for the band edges and the permittivity, and pydefect 0.10.1 for the correction", "known_error": "Hydrogen's levels were 0.07 eV from measured ones on average in eight semiconductors; formation energies were 0.5 eV off for Schottky and Frenkel pairs, nearly all in halides, and a like calculation of neutral oxygen vacancies was 0.8 eV off."}, "notes": ["Charges from +1 to −1 were calculated, in a supercell of 48 atoms whose images lie 12.6 Å apart. There, at one mean-value k-point, away from Γ, VASP relaxed twelve defect structures with PBEsol, and then, with r²SCAN, the best at each charge that the defect held. A relaxation stops, often at its first step in the second functional, once it is predicted to gain under 4 meV more in the first or 8 meV in the second, and that gain is counted. One that runs out of steps may have up to 50 meV left. The size correction (after Kumagai and Oba) uses a static permittivity of 22 to 26 by axis.", "Aligned by the mean electrostatic potential, HSE06's valence-band top lies 0.21 eV below r²SCAN's, and its conduction-band bottom 0.01 eV below r²SCAN's, whose gap is 0.62 eV with the supercell's settings. Unless it is said below, a deep level stays put while those edges move, so its depth changes by that edge's shift.", "H₂ is taken as no richer than at 1000 K and 1 bar, and all else is at 0 K.", "Only its likeliest places were calculated, so a lower one may have been missed. Only the nearest neighbours are listed, so longer bonds may be left out."], "values": {"host_band_gap_eV": 0.82, "stable_charges": [1, -1], "transition_levels": [{"charges": "+1/-1", "above_valence_band_eV": 0.52, "below_conduction_band_eV": 0.3}], "formation_energy_with_fermi_level_at_valence_band_top_eV": {"+1": 0.26, "-1": 1.3}, "formation_energy_with_fermi_level_in_mid_gap_eV": 0.67, "growth_for_these_energies": {"favours_the_defect": "most", "chemical_potentials_from_elements_at_0_K_eV": {"H": -0.84}, "in_equilibrium_with": ["solid SrH₂ from the Materials Project", "solid Sr₅Si₃H (structure by analogy)"]}}, "structure": {"cell": {"a": 8.132, "b": 5.142, "c": 9.58}, "sites": [["Sr", "4c", 0.0187, 0.25, 0.1739], ["Sr", "4c", 0.1506, 0.25, 0.5785], ["Si", "4c", 0.2532, 0.25, 0.8985]], "relaxed_in": "r²SCAN", "starting_structure": "a measured one from the Crystallography Open Database"}, "ground_state": {"method": "r²SCAN", "program": "our DFT code", "energy_above_hull_meV_per_atom": 0, "magnetic_order": "none"}, "notes_on_the_results": {"notes": ["The level (+1/−1) takes more than one electron at once (negative U), and there the charge 0 lies 0.29 eV higher by a hydrogen-like estimate.", "At a charge of +1, it has 1 Si at 1.58 Å. At a charge of −1, it has 4 Sr at 2.30 to 2.43 Å.", "From H₂ gas at 1000 K and 1 bar, whatever else that would form, H⁺ costs 0.13 eV with the Fermi level at the valence-band top.", "The remaining notes are on the crystal's structure and ground state.", "At its size, the gap in r²SCAN is typically 20 to 40% too narrow, by our tests, and can be under half the real one."]}, "run_times": {"this_property": ["Our DFT code, r²SCAN single point (12 atoms, 24 k-points): 4 s on 4 vCPUs (Intel Xeon 6975P-C).", "Our DFT code, HSE06 single point with band energies (12 atoms, 54 k-points, bands at 3 k-points): 86 s on 32 vCPUs (AMD EPYC).", "Our DFT code, r²SCAN single point with band energies (12 atoms, 54 k-points, bands at 4 k-points): 6 s on 4 vCPUs (AMD EPYC 9R45).", "Our DFT code, r²SCAN DFPT Γ-point phonons, permittivity and Born charges with their ground state (12 atoms, 108 k-points, further k-points of its own for the field's response): 5.6 min on 4 vCPUs (Intel Xeon 6975P-C).", "pydefect, finite-size charge corrections, 12 runs: 2 to 3 s each on 4 vCPUs (AMD EPYC), summing to 29 s.", "Its runs, timed or not, include those on the perfect crystal, and any on an element, but not those behind its hull of competing phases."]}}